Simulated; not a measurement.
{"formula": "CuOsCl6", "space_group": "C2/m", "property": "lattice thermal conductivity", "of": {"temperature_K": 600}, "method": {"name": "the phonons' Boltzmann equation with three-phonon, four-phonon and isotope scattering but none by spins, and wave-like tunnelling between branches, on forces from r²SCAN+rVV10", "program": "The DFT code, phono3py 4.13 and FourPhonon 1.3, with our own scripts for the force constants", "known_error": "In our tests near 300 K, some in PBEsol, crystals that were too anharmonic for this method or had imaginary modes came out at 0.3 to 4 times the measured value."}, "notes": ["The crystal is taken as perfectly ordered, and any mixing of its elements on one kind of site, as in a solid solution, would usually lower the conductivity, and greatly if their masses differ widely.", "An element's sites are numbered in the order in which the structure lists them.", "Wavevectors q are in the reciprocal axes of the conventional cell. After ≡ comes the shortest equivalent one.", "The values leave out spin–orbit coupling.", "The remaining notes are on the crystal's structure and ground state.", "r²SCAN binds monovalent Cu in halides too weakly against divalent Cu and the metal, by 0.3 to 0.5 eV for each Cu atom in our tests against measurement. So it makes the real CuCl, CuBr and CuI unstable, and halides with less Cu too stable.", "Without a U, the gap in r²SCAN+rVV10 of a compound with moments on an open d shell can be several times too narrow.", "The magnetic orders were compared without spin–orbit coupling, which is strong on Os, and can change which is lowest.", "r²SCAN+rVV10 can choose the wrong magnetic order, or give one to a crystal that really has none."], "caution": "Some of these results are doubtful; see the notes after them.", "structure": {"cell": {"a": 6.199, "b": 10.271, "c": 6.85, "beta": 123.39}, "sites": [["Cu", "2a", 0, 0, 0], ["Os", "2c", 0, 0, 0.5], ["Cl", "4i", 0.439, 0, 0.7206], ["Cl", "8j", -0.0025, 0.1525, 0.7574]], "relaxed_in": "r²SCAN+rVV10", "starting_structure": "a calculated one from the Alexandria database"}, "values": {"conductivity_W_per_m_K": null}, "ground_state": {"method": "r²SCAN+rVV10", "program": "dft", "energy_above_hull_meV_per_atom": 12, "magnetic_order": "antiferromagnetic"}, "notes_on_the_results": {"notes": ["Those differ slightly, which adds to the error of any difference between the runs, and can by itself fail a check.", "The conductivity isn't settled, since at 600 K the calculated widths of its phonons are on average 8.3% of their frequencies, and we trust this perturbation theory only up to 8%. Without four-phonon scattering, whose calculated rates are unsure once they are so high, the mean width would be 2.3%. The fitted force constants give no imaginary phonon.", "The solution itself came to 1.11 W/(m K), as a mean over directions. That and the figures below may be far off, and count as no values. In our tests, crystals that were too anharmonic mostly came out at 0.4 to 0.9 times their measured conductivities, but CuI at 4 times. The force constants were fitted to the forces in 86 randomly displaced supercells, without the long-range forces of Born charges, for which the crystal's gap in r²SCAN+rVV10 is too narrow.", "By direction, the solution came to 1.09 W/(m K) along a, 0.35 along b and 2.53 along c, and its principal values are 0.35, 0.44 and 2.53. The lowest lies along b. The lowest isn't settled, since much of it is tunnelling between modes, which this method overestimates across weakly bound layers or chains. The middle principal value, 0.44, may be too high, since 22% of it is tunnelling between modes, which this method overestimates across weakly bound chains or molecules.", "The forces are those of the antiferromagnetic state that was calculated, at 0 K. Its spins then have less symmetry than the crystal, so the fit averages the force constants over their domains, and misses the harmonic forces by 2.5%. Heat that the spins carry is left out, and so is their scattering of phonons. That scattering would lower the lattice's part, above all where the spins are disordered. In our test at 300 K, MnF₂, MnO and MnTe, and NiO and Fe₂O₃ with a U, came out at 0.7 to 1.4 times their measured conductivities, but Cr₂O₃ at 3.4 times.", "The heat capacity is 1.78 MJ/(m³ K). In displacements as large as classical thermal motion's, the cubic forces are 26% of the harmonic ones. The strongest bonds set that figure, which says little of a loosely held atom. Over all the modes, most of which carry little heat, the phonons' widths are on average 8.3% of their frequencies, and would be 2.3% without four-phonon scattering. Four-phonon collisions make 39% of the scattering of those that carry the heat.", "Half of the heat is carried by phonons below 41 cm⁻¹, and nine tenths below 102, in a spectrum that reaches 364 and whose widest gap runs from 210 to 251. Half is carried by free paths of over 7.3 nm, in modes that hold 1.7% of the heat capacity. Half is carried by phonons that are faster than 2.2 km/s, and half by those that live longer than 3.6 ps. These medians follow whichever modes still carry the heat, so more scattering can raise them.", "By frequency, in steps of 20 cm⁻¹ from zero, the shares of the heat are 9, 40, 17, 11, 12, 1, 1, 1, 3 and 3%, with 2% above 200. By branch, counted from the lowest at each wavevector, the first 6 carry 17, 22, 27, 1, 15 and 7%, and the other 18 together 13%.", "These are the 8 modes with the largest shares of the heat on this mesh of 1,386 wavevectors, each with its number of equivalent wavevectors, its frequency, speed and lifetime, and their joint share: branch 3 at q = (1/11, 0, −1/11), ×2, 24 cm⁻¹, 5.0 km/s, 23 ps, 3.5%; branch 3 at q = (1/11, 1/7, −1/11), ×4, 25 cm⁻¹, 4.8 km/s, 14 ps, 3.3%; branch 3 at q = (0, 1/7, 1/9), ×4, 29 cm⁻¹, 4.8 km/s, 9.7 ps, 2.5%; branch 3 at q = (0, 0, 1/9), ×2, 29 cm⁻¹, 5.0 km/s, 12 ps, 2.1%; branch 3 at q = (0, 2/7, 1/9), ×4, 32 cm⁻¹, 4.1 km/s, 8.3 ps, 1.2%; branch 3 at q = (2/11, 1/7, −2/11), ×4, 47 cm⁻¹, 4.6 km/s, 5.5 ps, 1.0%; branch 3 at q = (1/11, 1/7, −20/99), ×4, 50 cm⁻¹, 4.8 km/s, 4.3 ps, 0.9%; branch 2 at q = (1/11, 0, 2/99), ×2, 12 cm⁻¹, 2.3 km/s, 23 ps, 0.9%. The modes nearest Γ also stand for the longer waves that the mesh misses, so their shares, and those of the lowest frequencies, depend on the mesh. The four-phonon rates are sampled at random, so the lifetime and share of a mode that is scattered mostly that way can be far off.", "It would be 99% higher without four-phonon scattering, 1% higher with one isotope of each element, and 2% lower by relaxation times, which treat every collision as resisting the flow. The rise without four-phonon scattering is more than those collisions' share suggests, partly since it rests on modes with little other scattering, which are sampled coarsely. Tunnelling between modes gives 13% of it, or 0.15 W/(m K), which is left out of the shares of the heat above. Our own correction for the longest sound waves, which phono3py's mesh samples poorly, gives 7% of the conductivity. In grains of 100 nm, whose walls scatter every phonon, it is 0.97 W/(m K), or 87% as much. That includes 0.15 W/(m K) of tunnelling, which was calculated again with the walls' scattering added to the modes' widths. Of the heat in those grains, tunnelling aside, half is carried below 47 cm⁻¹ and nine tenths below 140, and the lowest three branches carry 61%. Tunnelling isn't calculated again for the mean values without four-phonon scattering and with one isotope of each element, but is held at 0.15 W/(m K).", "By the fitted force constants, the lowest optical mode at Γ is 67 cm⁻¹, with 100% of its kinetic energy on Cl (59% on Cl1 and 41% on Cl2); and the lowest mode of the waves that double the cell, at the zone-boundary point q = (1, 0, 0) ≡ (0, 1, 0), is 25 cm⁻¹, moving the atoms mostly along c, with 45% of its kinetic energy on Cl (28% on Cl2 and 17% on Cl1), 41% on Os and 13% on Cu. Under 40 cm⁻¹ the fit can be off by tens of cm⁻¹, and can hide a weak instability. A mode can be low because its atoms are heavy, so these shares needn't show which atom is held most loosely.", "At 600 K its phonons are strongly damped. Heat then also shifts their frequencies, which is left out, and can change the value by a third or more.", "A separate calculation of its harmonic spectrum, by frozen waves, found no imaginary mode at its own wavevectors."]}, "run_times": {"this_property": ["Drawing of randomly displaced supercells: 2 s on 4 vCPUs (AMD EPYC).", "r²SCAN+rVV10 single point, 89 runs (spin-polarised): from 37 s (48 atoms, 24 k-points) to 11 min (80 atoms, 40 k-points) on 16 vCPUs, summing to 3.7 h.", "r²SCAN+rVV10 single point (64 atoms, 24 k-points, spin-polarised): 9.2 min on 16 vCPUs (Intel Xeon).", "phono3py and FourPhonon, phonon Boltzmann transport with three-phonon scattering and randomly sampled four-phonon processes, after a fit of force constants to given forces (8 atoms, 1,386 three-phonon q-points): 6.8 min on 16 vCPUs (AMD EPYC).", "Together these used 64 vCPU-hours."]}}